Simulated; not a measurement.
{"series": "A vacancy of O at the interface, for monoclinic ZrO₂ between electrodes, by the electrode", "what_changes": "the electrode", "about": "These values are gathered from the members' own records, and the series may have further members that aren't given here. A pair of members is compared in the methods that have both. The methods disagree on it if two put it in opposite orders, each by more than any stated margin, and it's otherwise too close to tell if one is within that margin. Signs are counted likewise. A percentage is null where the mean size is within the margin. Agreement between methods doesn't show that they're right.", "quantities": [{"quantity": "the formation energy at the electrode's Fermi level, with atoms from their elements, in eV", "methods_and_checks": ["Plane-wave PAW DFT, with waves that fade out about a cutoff of 510 eV and end at 561, a shifted 2×2×1 k-mesh and 0.2 eV of Gaussian smearing, extrapolated to none. The meta-GGA r²SCAN relaxed all the atoms, and so did the screened hybrid HSE06 for a defect that was put over 3.5 Å into the oxide. The other values, with the meta-GGA LAK's and the GGA PBEsol's, are single points on r²SCAN's structures. Each functional's last run had a search for lower electronic states, and a free spin unless a note says otherwise. A hybrid gives the oxide the widest gap of these, and is the least suited to the metal. Against 10 measured barriers for electrons, in stacks with stoichiometric interfaces, HSE06 was 1.34 eV off on average (42% of their size), mostly too low. That failed our check, as it did no better between like cases than predicting no change. Against 8 measured barriers for electrons, in stacks with oxidised interfaces, HSE06 was 0.80 eV off on average (25% of their size), mostly too low. That failed our check, as it did no better between like cases than predicting no change. A defect's shift of the barrier had the measured sign in 9 of 9 cases in HSE06, as a median over sites, though 7 of those medians were under 0.1 eV. No formation energy or size of a shift was checked. The members also differ in their sites' own bonding. Each stack has its own density, of 6 to 11 × 10¹³ defects per cm², and no energy is corrected to a lone defect."], "members": [{"member": "TiN(001) with 5.5 more O per nm², on the oxide's (010) face, 2.0 Å from the electrode's outer plane at interface 1, where O124 had two Zr and one Ti", "note": "In every relaxation with r²SCAN the vacancy hopped or its surroundings rebonded, so those values are of what it became. The place, bonds and peaks given are the first site's, and it may now lie several Å from there. In r²SCAN O294 has left its site, 1.6 Å from the electrode's outer plane at interface 1, for a place 1.7 Å away and 2.0 Å from the electrode's outer plane at interface 1. So the values are of the defect together with that rearrangement.", "HSE06": 1.23, "LAK": 1.72, "r²SCAN": 1.66, "PBEsol": 1.34}, {"member": "TiN(001) with 5.5 more O per nm², on the oxide's (010) face, 2.0 Å from the electrode's outer plane at interface 2, where O288 had two Zr and one Ti", "note": "In every relaxation with r²SCAN the vacancy hopped or its surroundings rebonded, so those values are of what it became. The place, bonds and peaks given are the first site's, and it may now lie several Å from there. In r²SCAN the bonding also changed over 5 Å from the defect (7 bonds), which is particular to this model, and the bands' shifts include that dipole. Atoms there moved by up to 1.5 Å, so in another cell the energy could differ by half an eV or more.", "HSE06": 2.65, "LAK": 2.74, "r²SCAN": 2.78, "PBEsol": 2.46}, {"member": "TiN(001), on the oxide's (010) face, 2.0 Å from the electrode's outer plane at interface 1, where O124 had two Zr and one Ti", "note": "In PBEsol the oxide's inner atoms hold a little charge at the Fermi level, in the tails of the electrode's states or in states of their own. The electrode has drawn O outwards, so that the oxide's outer layers are rebuilt and have O vacancies of their own. This stack's scavenging energies on an inner site of N are for the electrode's middle plane. ", "HSE06": 5.93, "LAK": 5.99, "r²SCAN": 6.11, "PBEsol": 5.85}, {"member": "TiN(001), on the oxide's (010) face, 2.0 Å from the electrode's outer plane at interface 2, where O269 had two Zr and one Ti", "note": "In r²SCAN the bonding also changed over 5 Å from the defect (N4–Zr276 and Zr276–O285), which is particular to this model, and the bands' shifts include that dipole. In PBEsol the oxide's inner atoms hold a little charge at the Fermi level, in the tails of the electrode's states or in states of their own. The electrode has drawn O outwards, so that the oxide's outer layers are rebuilt and have O vacancies of their own. This stack's scavenging energies on an inner site of N are for the electrode's middle plane. ", "HSE06": 5.55, "LAK": 5.16, "r²SCAN": 5.46, "PBEsol": 5.28}], "agreement": {"margin": 0.05, "all methods": {"on_each_member's_sign": {"agree": 4, "disagree": 0}, "on_each_pair's_order": {"agree": 6, "disagree": 0}}, "LAK against HSE06": {"on_each_member's_sign": {"agree": 4, "disagree": 0}, "on_each_pair's_order": {"agree": 6, "disagree": 0}, "mean_difference": 0.0625, "mean_absolute_difference_as_percent_of_the_mean_size": 6.7, "mean_absolute_difference_in_changes_between_members_as_percent_of_their_mean_size": 15.7}, "r²SCAN against HSE06": {"on_each_member's_sign": {"agree": 4, "disagree": 0}, "on_each_pair's_order": {"agree": 6, "disagree": 0}, "mean_difference": 0.163, "mean_absolute_difference_as_percent_of_the_mean_size": 5.4, "mean_absolute_difference_in_changes_between_members_as_percent_of_their_mean_size": 9.5}, "PBEsol against HSE06": {"on_each_member's_sign": {"agree": 4, "disagree": 0}, "on_each_pair's_order": {"agree": 6, "disagree": 0}, "mean_difference": -0.107, "mean_absolute_difference_as_percent_of_the_mean_size": 4.2, "mean_absolute_difference_in_changes_between_members_as_percent_of_their_mean_size": 7.4}}}, {"quantity": "the energy of moving that O atom to a place on an inner site of the electrode's N, which is pushed towards the interface or into it, in eV", "methods_and_checks": ["Plane-wave PAW DFT, with waves that fade out about a cutoff of 510 eV and end at 561, a shifted 2×2×1 k-mesh and 0.2 eV of Gaussian smearing, extrapolated to none. The meta-GGA r²SCAN relaxed all the atoms, and so did the screened hybrid HSE06 for a defect that was put over 3.5 Å into the oxide. The other values, with the meta-GGA LAK's and the GGA PBEsol's, are single points on r²SCAN's structures. Each functional's last run had a search for lower electronic states, and a free spin unless a note says otherwise. A hybrid gives the oxide the widest gap of these, and is the least suited to the metal. Against 10 measured barriers for electrons, in stacks with stoichiometric interfaces, HSE06 was 1.34 eV off on average (42% of their size), mostly too low. That failed our check, as it did no better between like cases than predicting no change. Against 8 measured barriers for electrons, in stacks with oxidised interfaces, HSE06 was 0.80 eV off on average (25% of their size), mostly too low. That failed our check, as it did no better between like cases than predicting no change. A defect's shift of the barrier had the measured sign in 9 of 9 cases in HSE06, as a median over sites, though 7 of those medians were under 0.1 eV. No formation energy or size of a shift was checked. The members also differ in their sites' own bonding. Each stack has its own density, of 6 to 11 × 10¹³ defects per cm², and no energy is corrected to a lone defect."], "members": [{"member": "TiN(001) with 5.5 more O per nm², on the oxide's (010) face, 2.0 Å from the electrode's outer plane at interface 1, where O124 had two Zr and one Ti", "note": "In every relaxation with r²SCAN the vacancy hopped or its surroundings rebonded, so those values are of what it became. The place, bonds and peaks given are the first site's, and it may now lie several Å from there. In r²SCAN O294 has left its site, 1.6 Å from the electrode's outer plane at interface 1, for a place 1.7 Å away and 2.0 Å from the electrode's outer plane at interface 1. So the values are of the defect together with that rearrangement.", "HSE06": 0.31, "LAK": 1.03, "r²SCAN": 0.8, "PBEsol": 0.34}, {"member": "TiN(001) with 5.5 more O per nm², on the oxide's (010) face, 2.0 Å from the electrode's outer plane at interface 2, where O288 had two Zr and one Ti", "note": "In every relaxation with r²SCAN the vacancy hopped or its surroundings rebonded, so those values are of what it became. The place, bonds and peaks given are the first site's, and it may now lie several Å from there. In r²SCAN the bonding also changed over 5 Å from the defect (7 bonds), which is particular to this model, and the bands' shifts include that dipole. Atoms there moved by up to 1.5 Å, so in another cell the energy could differ by half an eV or more.", "HSE06": 1.73, "LAK": 2.05, "r²SCAN": 1.92, "PBEsol": 1.47}], "agreement": {"margin": 0.05, "all methods": {"on_each_member's_sign": {"agree": 2, "disagree": 0}, "on_each_pair's_order": {"agree": 1, "disagree": 0}}, "LAK against HSE06": {"on_each_member's_sign": {"agree": 2, "disagree": 0}, "on_each_pair's_order": {"agree": 1, "disagree": 0}, "mean_difference": 0.52, "mean_absolute_difference_as_percent_of_the_mean_size": 51.0, "mean_absolute_difference_in_changes_between_members_as_percent_of_their_mean_size": 28.2}, "r²SCAN against HSE06": {"on_each_member's_sign": {"agree": 2, "disagree": 0}, "on_each_pair's_order": {"agree": 1, "disagree": 0}, "mean_difference": 0.34, "mean_absolute_difference_as_percent_of_the_mean_size": 33.3, "mean_absolute_difference_in_changes_between_members_as_percent_of_their_mean_size": 21.1}, "PBEsol against HSE06": {"on_each_member's_sign": {"agree": 2, "disagree": 0}, "on_each_pair's_order": {"agree": 1, "disagree": 0}, "mean_difference": -0.115, "mean_absolute_difference_as_percent_of_the_mean_size": 14.2, "mean_absolute_difference_in_changes_between_members_as_percent_of_their_mean_size": 20.4}}}, {"quantity": "the energy of moving that O atom to a place in a vacancy of N that the electrode already has, in eV", "methods_and_checks": ["Plane-wave PAW DFT, with waves that fade out about a cutoff of 510 eV and end at 561, a shifted 2×2×1 k-mesh and 0.2 eV of Gaussian smearing, extrapolated to none. The meta-GGA r²SCAN relaxed all the atoms, and so did the screened hybrid HSE06 for a defect that was put over 3.5 Å into the oxide. The other values, with the meta-GGA LAK's and the GGA PBEsol's, are single points on r²SCAN's structures. Each functional's last run had a search for lower electronic states, and a free spin unless a note says otherwise. A hybrid gives the oxide the widest gap of these, and is the least suited to the metal. Against 10 measured barriers for electrons, in stacks with stoichiometric interfaces, HSE06 was 1.34 eV off on average (42% of their size), mostly too low. That failed our check, as it did no better between like cases than predicting no change. Against 8 measured barriers for electrons, in stacks with oxidised interfaces, HSE06 was 0.80 eV off on average (25% of their size), mostly too low. That failed our check, as it did no better between like cases than predicting no change. A defect's shift of the barrier had the measured sign in 9 of 9 cases in HSE06, as a median over sites, though 7 of those medians were under 0.1 eV. No formation energy or size of a shift was checked. The members also differ in their sites' own bonding. Each stack has its own density, of 6 to 11 × 10¹³ defects per cm², and no energy is corrected to a lone defect."], "members": [{"member": "TiN(001) with 5.5 more O per nm², on the oxide's (010) face, 2.0 Å from the electrode's outer plane at interface 1, where O124 had two Zr and one Ti", "note": "In every relaxation with r²SCAN the vacancy hopped or its surroundings rebonded, so those values are of what it became. The place, bonds and peaks given are the first site's, and it may now lie several Å from there. In r²SCAN O294 has left its site, 1.6 Å from the electrode's outer plane at interface 1, for a place 1.7 Å away and 2.0 Å from the electrode's outer plane at interface 1. So the values are of the defect together with that rearrangement.", "HSE06": -3.22, "LAK": -3.01, "r²SCAN": -3.19, "PBEsol": -3.17}, {"member": "TiN(001) with 5.5 more O per nm², on the oxide's (010) face, 2.0 Å from the electrode's outer plane at interface 2, where O288 had two Zr and one Ti", "note": "In every relaxation with r²SCAN the vacancy hopped or its surroundings rebonded, so those values are of what it became. The place, bonds and peaks given are the first site's, and it may now lie several Å from there. In r²SCAN the bonding also changed over 5 Å from the defect (7 bonds), which is particular to this model, and the bands' shifts include that dipole. Atoms there moved by up to 1.5 Å, so in another cell the energy could differ by half an eV or more.", "HSE06": -1.81, "LAK": -1.99, "r²SCAN": -2.07, "PBEsol": -2.05}, {"member": "TiN(001), on the oxide's (010) face, 2.0 Å from the electrode's outer plane at interface 1, where O124 had two Zr and one Ti", "note": "In PBEsol the oxide's inner atoms hold a little charge at the Fermi level, in the tails of the electrode's states or in states of their own. The electrode has drawn O outwards, so that the oxide's outer layers are rebuilt and have O vacancies of their own. This stack's scavenging energies on an inner site of N are for the electrode's middle plane. ", "HSE06": 1.95, "LAK": 1.52, "r²SCAN": 1.54, "PBEsol": 1.6}, {"member": "TiN(001), on the oxide's (010) face, 2.0 Å from the electrode's outer plane at interface 2, where O269 had two Zr and one Ti", "note": "In r²SCAN the bonding also changed over 5 Å from the defect (N4–Zr276 and Zr276–O285), which is particular to this model, and the bands' shifts include that dipole. In PBEsol the oxide's inner atoms hold a little charge at the Fermi level, in the tails of the electrode's states or in states of their own. The electrode has drawn O outwards, so that the oxide's outer layers are rebuilt and have O vacancies of their own. This stack's scavenging energies on an inner site of N are for the electrode's middle plane. ", "HSE06": 1.57, "LAK": 0.69, "r²SCAN": 0.89, "PBEsol": 1.03}], "agreement": {"margin": 0.05, "all methods": {"on_each_member's_sign": {"agree": 4, "disagree": 0}, "on_each_pair's_order": {"agree": 6, "disagree": 0}}, "LAK against HSE06": {"on_each_member's_sign": {"agree": 4, "disagree": 0}, "on_each_pair's_order": {"agree": 6, "disagree": 0}, "mean_difference": -0.32, "mean_absolute_difference_as_percent_of_the_mean_size": 19.9, "mean_absolute_difference_in_changes_between_members_as_percent_of_their_mean_size": 18.6}, "r²SCAN against HSE06": {"on_each_member's_sign": {"agree": 4, "disagree": 0}, "on_each_pair's_order": {"agree": 6, "disagree": 0}, "mean_difference": -0.33, "mean_absolute_difference_as_percent_of_the_mean_size": 16.1, "mean_absolute_difference_in_changes_between_members_as_percent_of_their_mean_size": 12.1}, "PBEsol against HSE06": {"on_each_member's_sign": {"agree": 4, "disagree": 0}, "on_each_pair's_order": {"agree": 6, "disagree": 0}, "mean_difference": -0.27, "mean_absolute_difference_as_percent_of_the_mean_size": 13.8, "mean_absolute_difference_in_changes_between_members_as_percent_of_their_mean_size": 10.0}}}, {"quantity": "the shift of the electron barrier at the nearer interface, scaled in proportion to 10¹⁴ defects per cm², in eV", "methods_and_checks": ["Plane-wave PAW DFT, with waves that fade out about a cutoff of 510 eV and end at 561, a shifted 2×2×1 k-mesh and 0.2 eV of Gaussian smearing, extrapolated to none. The meta-GGA r²SCAN relaxed all the atoms, and so did the screened hybrid HSE06 for a defect that was put over 3.5 Å into the oxide. The other values, with the meta-GGA LAK's and the GGA PBEsol's, are single points on r²SCAN's structures. Each functional's last run had a search for lower electronic states, and a free spin unless a note says otherwise. A hybrid gives the oxide the widest gap of these, and is the least suited to the metal. Against 10 measured barriers for electrons, in stacks with stoichiometric interfaces, HSE06 was 1.34 eV off on average (42% of their size), mostly too low. That failed our check, as it did no better between like cases than predicting no change. Against 8 measured barriers for electrons, in stacks with oxidised interfaces, HSE06 was 0.80 eV off on average (25% of their size), mostly too low. That failed our check, as it did no better between like cases than predicting no change. A defect's shift of the barrier had the measured sign in 9 of 9 cases in HSE06, as a median over sites, though 7 of those medians were under 0.1 eV. No formation energy or size of a shift was checked. The members also differ in their sites' own bonding. Each stack has its own density, of 6 to 11 × 10¹³ defects per cm², and no energy is corrected to a lone defect."], "members": [{"member": "TiN(001), on the oxide's (010) face, 2.0 Å from the electrode's outer plane at interface 1, where O124 had two Zr and one Ti", "note": "In PBEsol the oxide's inner atoms hold a little charge at the Fermi level, in the tails of the electrode's states or in states of their own. The electrode has drawn O outwards, so that the oxide's outer layers are rebuilt and have O vacancies of their own. This stack's scavenging energies on an inner site of N are for the electrode's middle plane. ", "HSE06": -0.08, "LAK": -0.05, "r²SCAN": -0.07, "PBEsol": -0.05}, {"member": "TiN(001), on the oxide's (010) face, 2.0 Å from the electrode's outer plane at interface 2, where O269 had two Zr and one Ti", "note": "In r²SCAN the bonding also changed over 5 Å from the defect (N4–Zr276 and Zr276–O285), which is particular to this model, and the bands' shifts include that dipole. In PBEsol the oxide's inner atoms hold a little charge at the Fermi level, in the tails of the electrode's states or in states of their own. The electrode has drawn O outwards, so that the oxide's outer layers are rebuilt and have O vacancies of their own. This stack's scavenging energies on an inner site of N are for the electrode's middle plane. ", "HSE06": 0.14, "LAK": 0.13, "r²SCAN": 0.11, "PBEsol": 0.09}], "agreement": {"margin": 0.02, "all methods": {"on_each_member's_sign": {"agree": 2, "disagree": 0}, "on_each_pair's_order": {"agree": 1, "disagree": 0}}, "LAK against HSE06": {"on_each_member's_sign": {"agree": 2, "disagree": 0}, "on_each_pair's_order": {"agree": 1, "disagree": 0}, "mean_difference": 0.01, "mean_absolute_difference_as_percent_of_the_mean_size": 18.2, "mean_absolute_difference_in_changes_between_members_as_percent_of_their_mean_size": 18.2}, "r²SCAN against HSE06": {"on_each_member's_sign": {"agree": 2, "disagree": 0}, "on_each_pair's_order": {"agree": 1, "disagree": 0}, "mean_difference": -0.01, "mean_absolute_difference_as_percent_of_the_mean_size": 18.2, "mean_absolute_difference_in_changes_between_members_as_percent_of_their_mean_size": 18.2}, "PBEsol against HSE06": {"on_each_member's_sign": {"agree": 2, "disagree": 0}, "on_each_pair's_order": {"agree": 1, "disagree": 0}, "mean_difference": -0.01, "mean_absolute_difference_as_percent_of_the_mean_size": 36.4, "mean_absolute_difference_in_changes_between_members_as_percent_of_their_mean_size": 36.4}}}, {"quantity": "the energy of moving that O atom to a place on an inner site of the electrode's N in its middle plane, which is pushed towards the interface or into it, in eV", "methods_and_checks": ["Plane-wave PAW DFT, with waves that fade out about a cutoff of 510 eV and end at 561, a shifted 2×2×1 k-mesh and 0.2 eV of Gaussian smearing, extrapolated to none. The meta-GGA r²SCAN relaxed all the atoms, and so did the screened hybrid HSE06 for a defect that was put over 3.5 Å into the oxide. The other values, with the meta-GGA LAK's and the GGA PBEsol's, are single points on r²SCAN's structures. Each functional's last run had a search for lower electronic states, and a free spin unless a note says otherwise. A hybrid gives the oxide the widest gap of these, and is the least suited to the metal. Against 10 measured barriers for electrons, in stacks with stoichiometric interfaces, HSE06 was 1.34 eV off on average (42% of their size), mostly too low. That failed our check, as it did no better between like cases than predicting no change. Against 8 measured barriers for electrons, in stacks with oxidised interfaces, HSE06 was 0.80 eV off on average (25% of their size), mostly too low. That failed our check, as it did no better between like cases than predicting no change. A defect's shift of the barrier had the measured sign in 9 of 9 cases in HSE06, as a median over sites, though 7 of those medians were under 0.1 eV. No formation energy or size of a shift was checked. The members also differ in their sites' own bonding. Each stack has its own density, of 6 to 11 × 10¹³ defects per cm², and no energy is corrected to a lone defect."], "members": [{"member": "TiN(001), on the oxide's (010) face, 2.0 Å from the electrode's outer plane at interface 1, where O124 had two Zr and one Ti", "note": "In PBEsol the oxide's inner atoms hold a little charge at the Fermi level, in the tails of the electrode's states or in states of their own. The electrode has drawn O outwards, so that the oxide's outer layers are rebuilt and have O vacancies of their own. This stack's scavenging energies on an inner site of N are for the electrode's middle plane. ", "HSE06": 7.53, "LAK": 7.63, "r²SCAN": 7.6, "PBEsol": 7.19}, {"member": "TiN(001), on the oxide's (010) face, 2.0 Å from the electrode's outer plane at interface 2, where O269 had two Zr and one Ti", "note": "In r²SCAN the bonding also changed over 5 Å from the defect (N4–Zr276 and Zr276–O285), which is particular to this model, and the bands' shifts include that dipole. In PBEsol the oxide's inner atoms hold a little charge at the Fermi level, in the tails of the electrode's states or in states of their own. The electrode has drawn O outwards, so that the oxide's outer layers are rebuilt and have O vacancies of their own. This stack's scavenging energies on an inner site of N are for the electrode's middle plane. ", "HSE06": 7.15, "LAK": 6.8, "r²SCAN": 6.95, "PBEsol": 6.62}], "agreement": {"margin": 0.05, "all methods": {"on_each_member's_sign": {"agree": 2, "disagree": 0}, "on_each_pair's_order": {"agree": 1, "disagree": 0}}, "LAK against HSE06": {"on_each_member's_sign": {"agree": 2, "disagree": 0}, "on_each_pair's_order": {"agree": 1, "disagree": 0}, "mean_difference": -0.125, "mean_absolute_difference_as_percent_of_the_mean_size": 3.1, "mean_absolute_difference_in_changes_between_members_as_percent_of_their_mean_size": 118.4}, "r²SCAN against HSE06": {"on_each_member's_sign": {"agree": 2, "disagree": 0}, "on_each_pair's_order": {"agree": 1, "disagree": 0}, "mean_difference": -0.065, "mean_absolute_difference_as_percent_of_the_mean_size": 1.8, "mean_absolute_difference_in_changes_between_members_as_percent_of_their_mean_size": 71.1}, "PBEsol against HSE06": {"on_each_member's_sign": {"agree": 2, "disagree": 0}, "on_each_pair's_order": {"agree": 1, "disagree": 0}, "mean_difference": -0.435, "mean_absolute_difference_as_percent_of_the_mean_size": 5.9, "mean_absolute_difference_in_changes_between_members_as_percent_of_their_mean_size": 50.0}}}]}